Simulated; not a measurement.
{"formula": "Sc3CrO6", "space_group": "R-3", "property": "relaxed structure and ground state", "method": {"name": "optB86b-vdW", "program": "VASP 6.6.1", "in_general": "The crystal is relaxed with density functional theory in VASP, a plane-wave PAW code, using optB86b-vdW, a nonlocal van der Waals functional, with spin. DFT starts from a learned potential's guess (PET-MAD or PET-OMat) where that lies near the starting structure, and from the starting structure too where the guess goes far. A few collinear magnetic orders are tried wherever a moment survives, and the relaxation keeps the starting symmetry unless such an order lowers it. All this is at 0 K, for perfectly ordered crystals, without zero-point energy, spin–orbit coupling or a Hubbard U. VASP gives the energies, forces and stresses, and our own optimiser moves the atoms and the cell, with the stress corrected for the finite cutoff.", "caveats": ["This functional's exchange is a GGA's, which makes a magnetic insulator's gap far too narrow, or closes it. In our test rev-vdW-DF2 gave NiCl₂ 1.0 eV, where HSE06 gave 4.2."]}, "notes": ["This functional's exchange is a GGA's, which makes a magnetic insulator's gap far too narrow, or closes it. In our test rev-vdW-DF2 gave NiCl₂ 1.0 eV, where HSE06 gave 4.2."], "values": {"volume_Å3_per_atom": 11.33, "density_g_per_cm3": 4.15, "formation_energy_eV_per_atom": -3.36, "band_gap_eV": 1.86, "least_direct_gap_eV": 1.86, "magnetic_order": "ferromagnetic", "net_spin_moment_μB_per_formula_unit": 3.0, "largest_atomic_spin_moment_μB": 2.38}, "structure": {"cell": {"a": 8.771, "c": 10.202}, "sites": [["Sc", "18f", 0.0431, 0.2675, 0.2043], ["Cr", "3a", 0, 0, 0], ["Cr", "3b", 0, 0, 0.5], ["O", "18f", 0.0241, 0.2082, 0.4006], ["O", "18f", 0.0275, 0.1869, 0.8787]], "relaxed_in": "optB86b-vdW", "starting_structure": "a calculated one from the Alexandria database", "before_relaxation": {"space_group": "R-3", "cell": {"a": 8.86, "c": 10.345}, "sites": [["Sc", "18f", 0.0423, 0.267, 0.2058], ["Cr", "3a", 0, 0, 0], ["Cr", "3b", 0, 0, 0.5], ["O", "18f", 0.025, 0.2104, 0.4011], ["O", "18f", 0.0273, 0.1868, 0.8772]]}}, "notes_on_the_results": {"notes": ["Relaxed Sc₃CrO₆: space group R-3, 20 atoms in the primitive cell, 11.33 Å³ per atom, 4.15 g/cm³", "Neighbours: Sc has 6 O at 2.05 to 2.18 Å. Cr1 has 6 O at 1.97 Å [CrO₆ octahedron, angles 85 to 95°]. Cr2 has 6 O at 2.01 Å [CrO₆ octahedron, angles 83 to 97°]. O1 has 1 Cr at 2.01 Å and 3 Sc (1 at 2.05, 1 at 2.16 and 1 at 2.18 Å). O2 has 1 Cr at 1.97 Å and 3 Sc (1 at 2.09, 1 at 2.10 and 1 at 2.14 Å). The shortest Sc–Cr distance is 3.02 Å and Sc–Sc 3.23 Å.", "Formation energy: −3.360 eV per atom, from hcp Sc (space group P6_3/mmc), antiferromagnetic bcc Cr (space group Im-3m) and O₂ molecules.", "Magnetism: undecided, since the lowest states are too close to rank with confidence. One has a net moment of 1.5 μB per formula unit, and the results here are for another, which is ferromagnetic, with a net moment of 3.00 μB per formula unit (μ₀M = 0.309 T). The moments within atomic spheres, whose radii are about 0.4 of each atom's shortest bond and so grow with it, are Cr1 2.31, Cr2 2.38 μB.", "No state is clearly lower than this one, of those found from eight collinear starts. On the structure relaxed from parallel spins, rougher runs with fewer k-points give the states these energies in meV per Cr, by the share of pairs that are opposed: half of Cr1–Cr2 at 5.10 Å, half at 5.34 Å and none of Cr2–Cr2 at 6.10 Å, −3.9; none of Cr1–Cr2 at 5.10 Å, 2/3 at 5.34 Å and 2/3 of Cr2–Cr2 at 6.10 Å, −3.7; half of Cr1–Cr2 at 5.10 Å, half at 5.34 Å and all of Cr2–Cr2 at 6.10 Å, −3.6; all of Cr1–Cr2 at 5.10 Å, 1/3 at 5.34 Å and 2/3 of Cr2–Cr2 at 6.10 Å, −3.5; parallel, 0. With each relaxed and with the full k-points, the lowest of them lies 1.3 meV per Cr below this state, which is too little to count. The list leaves out further states, from −0.7 up.", "Band gap (optB86b-vdW): 1.86 eV, direct, at the zone-boundary point k = (0.5, 0.5, 0). Both edges belong to the majority spin. Here k is in the reciprocal axes of the conventional cell."]}, "run_times": {"this_calculation": ["The learned potential PET-OMat, first guess at the structure, which DFT may not use (20 atoms): 12 s on 4 vCPUs (AMD EPYC).", "VASP, optB86b-vdW single point, 15 runs: from 48 s (20 atoms, 20 k-points, spin-polarised, light settings) to 48 min (40 atoms, 48 k-points, spin-polarised) on 32 vCPUs, summing to 2.1 h.", "The learned potential PET-OMat, finite-difference Hessian to precondition DFT's relaxation (20 atoms): 10 s on 4 vCPUs (AMD EPYC).", "VASP, optB86b-vdW relaxation (20 atoms, 3×3×3 k-mesh, spin-polarised, 3 steps): 3.2 min on 32 vCPUs (AMD EPYC).", "VASP, optB86b-vdW single point with band energies (20 atoms, 108 k-points, bands at 130 k-points, spin-polarised): 11 min on 32 vCPUs (Intel Xeon).", "Together these used 73 vCPU-hours."]}}